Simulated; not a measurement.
{"formula": "V6AuGe", "space_group": "Pm-3", "property": "relaxed structure and formation energy", "method": {"name": "r²SCAN", "program": "our DFT code", "known_error": "On magnetic metals in our tests, it missed measured formation enthalpies by 0.08 eV per atom and volumes by 2% on average. Its competing phases and elements may have used one too. Put on one zero, their energies agreed within 0.13 meV per atom in nine of ten, but about one magnetic run in fifty ended in another state."}, "notes": ["A learned potential took the relaxation's first steps, and DFT finished it. No distortion of lower symmetry was looked for, except any that an order of spins or orbitals brings, so the crystal may be unstable against one.", "The values with spin–orbit coupling rest on a further run, with no atom moved and the spins started along c. All the others leave it out. In our tests on six compounds, our DFT code and VASP differed by 0.01 eV per atom on average in the coupling's effect on the formation energy.", "The hull is built from a list of measured and predicted phases of these elements, in the same method. Most of those were relaxed by a learned potential and then loosely by DFT, which in a few left the potential's cell as it was.", "In our tests the cohesive energies of 22 transition metals missed by 0.4 eV per atom on average, and a compound carries its elements' errors in proportion.", "The states at the Fermi level are averaged over about 0.1 eV.", "The formation energy is relative to bcc V, fcc Au and diamond Ge.", "Our list of phases has no other structure of this formula, so none was compared.", "r²SCAN can give a metal moments that are too large, or that the real one lacks, and can choose the wrong order."], "caution": "Some of these results are doubtful; see the notes after them.", "structure": {"cell": {"a": 4.839}, "sites": [["V", "6f", 0.2536, 0, 0.5], ["Au", "1a", 0, 0, 0], ["Ge", "1b", 0.5, 0.5, 0.5]], "relaxed_in": "r²SCAN", "before_relaxation": {"source": "a calculated one, made by putting other elements into a structure from the Materials Project or the Crystallography Open Database and relaxing it with the learned potential PET-OMat", "space_group": "Pm-3", "cell": {"a": 4.818}, "sites": [["V", "6f", 0.2555, 0, 0.5], ["Au", "1a", 0, 0, 0], ["Ge", "1b", 0.5, 0.5, 0.5]]}}, "values": {"formation_energy_eV_per_atom": -0.236, "energy_above_hull_meV_per_atom": 17, "cohesive_energy_eV_per_atom": 4.65, "band_gap_eV": 0.0, "states_at_fermi_level_per_eV_per_atom": 1.1, "unenhanced_sommerfeld_coefficient_mJ_per_K2_per_mol_of_atoms": 2.59, "density_g_per_cm3": 8.43, "volume_Å3_per_atom": 14.17, "magnetic_order": "antiferromagnetic", "kind_of_order_is_decided_in_this_method": true, "net_moment_μB_per_formula_unit": 0.0, "formation_energy_with_spin_orbit_eV_per_atom": -0.256, "band_gap_with_spin_orbit_eV": 0.0, "states_at_fermi_level_with_spin_orbit_per_eV_per_atom": 1.11, "dimensions_of_bonding": 3, "is_polar": false, "nearest_neighbours_Å": {"V–V": 2.38, "V–Ge": 2.7, "V–Au": 2.71}, "neighbours": {"V": "10 V (1 at 2.38, 1 at 2.45 and 8 at 2.96 Å), 2 Ge at 2.70 Å and 2 Au at 2.71 Å", "Au": "12 V at 2.71 Å [icosahedron]", "Ge": "12 V at 2.70 Å [icosahedron]"}, "lowest_mixture_of_other_formulas": [{"formula": "V3Au", "space_group": "Pm-3n", "share_of_atoms": 0.5, "formation_energy_eV_per_atom": -0.121, "structure_is_from": "the Materials Project"}, {"formula": "V3Ge", "space_group": "Pm-3n", "share_of_atoms": 0.5, "formation_energy_eV_per_atom": -0.384, "structure_is_from": "the Materials Project"}], "energy_above_that_mixture_meV_per_atom": 17}, "notes_on_the_results": {"notes": ["In its magnetic order, a distortion strains the crystal by up to 1.0% and shifts atoms by up to 0.04 Å, which is averaged out in the structure that is given."]}, "run_times": {"relaxation_and_ground_state": ["The learned potential PET-OMat, first guess at the structure, which DFT may not use (8 atoms): 7 s on 4 vCPUs (AMD EPYC).", "Our DFT code, r²SCAN single point, 10 runs (8 atoms): from 7 s (432 k-points, light settings) to 36 s (432 k-points, spin-polarised, light settings) on 4 vCPUs (AMD EPYC), summing to 2.8 min.", "Our DFT code, r²SCAN single point, 8 runs (spin-polarised): from 13 s (16 atoms, 6×6×6 k-mesh, light settings) to 32 s (8 atoms, 770 k-points) on 16 vCPUs (AMD EPYC), summing to 3.0 min.", "Our DFT code, r²SCAN relaxation, 4 runs (8 atoms, 432 k-points, spin-polarised): from 9 s (4 steps) to 60 s (10 steps) on 16 vCPUs (AMD EPYC), summing to 1.8 min.", "Our DFT code, r²SCAN single point, 2 runs (16 atoms, 216 k-points, spin-polarised, light settings): 45 to 61 s each on 16 vCPUs (AMD EPYC).", "Our DFT code, r²SCAN single point (8 atoms, 432 k-points, spin-polarised, light settings): 4.5 min on 4 vCPUs (AMD EPYC).", "Our DFT code, r²SCAN relaxation (8 atoms, 432 k-points, spin-polarised, 2 steps): 4.7 min on 16 vCPUs (AMD EPYC).", "Our DFT code, r²SCAN single point with band energies (8 atoms, 864 k-points, bands at 342 k-points, spin-polarised): 42 s on 16 vCPUs (AMD EPYC).", "Our DFT code, r²SCAN single point with density of states (8 atoms, 6×6×6 k-mesh, 12×12×12 k-mesh for the density of states, spin-polarised): 21 s on 16 vCPUs (AMD EPYC).", "Our DFT code, r²SCAN+SOC single point with density of states (8 atoms, 6×6×6 k-mesh, 12×12×12 k-mesh for the density of states): 9.3 min on 16 vCPUs (AMD EPYC).", "Together these used 6.2 vCPU-hours."]}}